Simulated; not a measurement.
{"formula": "HoAsO4", "space_group": "I4_1/amd", "property": "point defect", "of": {"defect": "Ce on Ho's site"}, "method": {"name": "r²SCAN supercell at one k-point, searched from several starting structures in PBEsol, corrected for its size, and set against HSE06's band edges", "program": "VASP 6.6.1, with our DFT code for the band edges and the permittivity, and pydefect 0.10.1 for the correction", "known_error": "Levels of a 4f shell weren't checked against measurement, but in r²SCAN Eu's lay 1.1 and 2.9 eV nearer the valence band, in two crystals, than an empirical model of spectra puts them; formation energies were 0.5 eV off for Schottky and Frenkel pairs, nearly all in halides, and a like calculation of neutral oxygen vacancies was 0.8 eV off."}, "notes": ["Charges from +1 to −3 were calculated, in a supercell of 72 atoms whose images lie 9.9 Å apart. There, at one mean-value k-point, away from Γ, VASP relaxed 21 defect structures with PBEsol, and then, with r²SCAN, the best at each charge that the defect held. A relaxation stops, often at its first step in the second functional, once it is predicted to gain under 4 meV more in the first or 8 meV in the second, and that gain is counted. One that runs out of steps may have up to 50 meV left. The size correction (after Kumagai and Oba) uses a static permittivity of 8.8 to 10.1 by axis.", "Aligned by the mean electrostatic potential, HSE06's valence-band top lies 0.82 eV below r²SCAN's, and its conduction-band bottom 0.44 eV above r²SCAN's, whose gap is 4.81 eV with the supercell's settings. The 4f electrons of Ho are held in the core, so any band edge, level or trapping that they would bring is left out. Unless it is said below, a deep level stays put while those edges move, so its depth changes by that edge's shift.", "The remaining notes are on the crystal's structure and ground state.", "Ho is calculated as trivalent, with its 4f electrons held in the core, so their moment and levels are left out. Its PAW file is pslibrary's, regenerated with an added f projector that was set by agreement with VASP.", "The gap in r²SCAN is usually too narrow, but the 4f levels that are left out, above all Pr's and Tb's, can really lie inside a wide gap, and make the real one narrower still."], "caution": "Some of these results are doubtful; see the notes after them.", "structure": {"origin_choice": 2, "cell": {"a": 7.027, "c": 6.264}, "sites": [["Ho", "4a", 0, 0.75, 0.125], ["As", "4b", 0, 0.25, 0.375], ["O", "16h", 0, 0.068, 0.1995]], "relaxed_in": "r²SCAN", "starting_structure": "a calculated one from the Materials Project"}, "values": {"host_band_gap_eV": 6.07, "stable_charges": [1, 0, -2, -3], "transition_levels": [{"charges": "+1/0", "above_valence_band_eV": 3.22, "below_conduction_band_eV": 2.85}, {"charges": "0/-2", "above_valence_band_eV": 5.4, "below_conduction_band_eV": 0.67}, {"charges": "-2/-3", "above_valence_band_eV": 5.99, "below_conduction_band_eV": 0.08}], "formation_energy_with_fermi_level_at_valence_band_top_eV": {"+1": -2.91, "0": 0.31, "-1": 6.13, "-2": 11.12, "-3": 17.11}, "formation_energy_with_fermi_level_in_mid_gap_eV": 0.13, "growth_for_these_energies": {"favours_the_defect": "most", "chemical_potentials_from_elements_at_0_K_eV": {"Ce": -7.08, "Ho": -7.65}, "in_equilibrium_with": ["solid CeAsO₄ from the Materials Project"]}, "unpaired_electrons_outside_4f_shells": {"+1": 0, "0": 1, "-2": 1, "-3": 0}, "capture_of_a_carrier": {"charge_before": 0, "captures": "hole", "zero_phonon_line_eV": 3.22, "relaxation_energy_eV": 0.81, "mean_phonon_energy_meV": 70, "huang_rhys_factor": 11.7, "classical_barrier_to_nonradiative_capture_eV": 1.78, "emission_peak_if_radiative_eV": 2.41, "emission_width_at_300_K_eV": 0.6}}, "ground_state": {"method": "r²SCAN", "program": "our DFT code", "energy_above_hull_meV_per_atom": 0, "magnetic_order_without_4f_moments": "none"}, "notes_on_the_results": {"notes": ["The level (0/−2) takes more than one electron at once (negative U), and there the charge −1 lies 0.42 eV higher.", "At a charge of +1, it has 8 O at 2.28 to 2.42 Å, where Ho had 8 O at 2.28 to 2.40 Å. At a charge of 0, with one unpaired electron and 98% of the atoms' spin on one Ce, it has 8 O at 2.36 to 2.50 Å, where Ho had 8 O at 2.28 to 2.40 Å. At a charge of −2, with one unpaired electron and 96% of the atoms' spin on one Ce, it has 8 O at 2.15 to 2.54 Å, where Ho had 8 O at 2.28 to 2.40 Å, and one O atom has moved 0.9 Å off its site. At a charge of −3, it has 7 O at 2.05 to 2.56 Å, where Ho had 8 O at 2.28 to 2.40 Å (of which 1 O is now 2.61 Å away), and 4 O atoms have moved 0.6 to 0.7 Å off their sites.", "At a charge of 0 the defect can capture a hole from the valence-band top, which frees 3.22 eV. The atoms then move, by 1.6 amu^½ Å in mass-weighted distance, and give 0.81 eV to phonons, so the emission peaks at 2.41 eV. Of that relaxation, 0.35 eV is the correction for the cell's size, mostly for the ions' polarisation beyond it. The motion and its forces are only those within the cell. By the forces that set off that motion, the phonons' mean energy is 70 meV, and so the Huang–Rhys factor is 12. That makes the band 0.56 eV wide at half its height in the cold, and 0.60 eV at 300 K. The two states' parabolas cross 1.8 eV up, which is the classical barrier to capture without light. Any error in HSE06's gap passes into these energies. Stiff modes rule the phonons' mean energy, so the Huang–Rhys factor is a lower bound. This isn't the light of a transition within Ce's own d or f shells, which wasn't calculated. The hole is taken from its band's edge, though by this method it first traps itself in this crystal, by 0.62 eV, which would lower the zero-phonon line by as much. In our tests in GaN, this method's emission peaks were 0.15 to 0.9 eV too low.", "Where Ce has a partly filled d or f shell, its levels are less sure, since r²SCAN misplaces such a shell. Spin–orbit coupling is left out, though it is strong in the f shell of Ce. That near the conduction-band bottom, and at so high a charge, (−2/−3) may not lie in the gap at all, given the error of the correction for the cell's size.", "O₂ is taken as no richer than at 1000 K and 1 bar, and all else is at 0 K. With the Fermi level less than 2.91 eV above the valence-band top, or less than 0.51 eV below the conduction-band bottom, its energy is below zero, so it would form until it had pushed the Fermi level back.", "The level (−2/−3) lies inside r²SCAN's own conduction band, and would leave the gap if it moved with that edge to HSE06's. By this method, the last electron at a charge of −2 and −3 is bound hardly more deeply, if at all, than one that traps itself in the perfect crystal, which gains 0.77 eV with its self-interaction avoided. So it may belong or pass to the host, and those charges may not be stable. Only the nearest neighbours are listed, so longer bonds may be left out. HSE06 often makes so wide a gap too narrow, by a few tenths of an eV or, in the widest, by over 2 eV, so levels may lie further from one edge or both than is given, and one just inside the true gap may be missed. The edges' error also passes into the formation energies of charged states, and of those with a shallow or localised carrier.", "The remaining notes are on the crystal's structure and ground state.", "Only estimates put some other structures of this formula higher, so one may still be lower. They rest partly on a stored DFT result in our DFT code's r²SCAN+rVV10, shifted by a fit to the scale of our DFT code's r²SCAN, and partly on a structure that a learned potential relaxed, and DFT didn't."]}, "run_times": {"this_property": ["Our DFT code, r²SCAN single point (12 atoms, 4×4×4 k-mesh): 6 s on 4 vCPUs (AMD EPYC).", "Our DFT code, HSE06 single point with band energies (12 atoms, 32 k-points, bands at 2 k-points): 26 s on 16 vCPUs (AMD EPYC).", "Our DFT code, r²SCAN single point with band energies (12 atoms, 5×5×5 k-mesh, bands at 4 k-points): 6 s on 4 vCPUs (AMD EPYC).", "Our DFT code, r²SCAN DFPT Γ-point phonons, permittivity and Born charges with their ground state (12 atoms, 4×4×4 k-mesh, 4×4×4 k-mesh for the field's response in a reduced basis, 8×8×8 k-mesh for the sum of the electric susceptibility): 3.0 min on 16 vCPUs (AMD EPYC).", "pydefect, finite-size charge corrections, 25 runs: 2 to 3 s each on 4 vCPUs (AMD EPYC), summing to 53 s.", "Its runs, timed or not, include those on the perfect crystal, and any on an element, but not those behind its hull of competing phases."]}}